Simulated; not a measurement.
{"formula": "Mn2CrGeS6", "space_group": "R3", "property": "magnetic moments under pressure", "method": {"name": "r²SCAN, from cells of slightly less and more volume with the shape and atoms relaxed, at 0 K", "program": "dft", "known_error": "In our tests of r²SCAN on three strongly magnetic metals, the net moment's fall with pressure was within 12% of the measured one in two of them, but three times too small in YFe₂, and in 29 crystals whose d ln m/d ln V was 1 or more, another meta-GGA found no magnetic order in half, and typically differed by a factor of two in the rest."}, "notes": ["The remaining notes are on the crystal's structure and ground state.", "Without a U, r²SCAN can turn an insulating sulfide or selenide with moments into a metal, as r²SCAN did GaV₄S₈ in our tests, though most such metals had no gap in HSE06 either.", "r²SCAN can give a metal moments that are too large, or that the real one lacks, and can choose the wrong order."], "structure": {"cell": {"a": 6.144, "c": 16.541}, "sites": [["Mn", "3a", 0, 0, 0], ["Mn", "3a", 0, 0, 0.4958], ["Cr", "3a", 0, 0, 0.6891], ["Ge", "3a", 0, 0, 0.1954], ["S", "9b", -0.0015, 0.6861, 0.0916], ["S", "9b", 0.0147, 0.3083, 0.5933]], "relaxed_in": "r²SCAN", "starting_structure": "a calculated one from the Alexandria database"}, "values": {"log_moment_slope_with_log_volume": 0.61, "hydrostatic_bulk_modulus_GPa": 83.1}, "ground_state": {"method": "r²SCAN", "program": "dft", "energy_above_hull_meV_per_atom": 130, "magnetic_order": "ferromagnetic"}, "notes_on_the_results": {"notes": ["With 2% less and more volume (steps of 0.02 in ln V), and the shape and atoms relaxed, in the same magnetic order, the pressure changes by +1.73 and −1.59 GPa, which is a bulk modulus of 83.1 GPa. Each 1% of volume changes a by 0.31% and c by 0.37%.", "The integral of the spin density's size, which is 1.21 μB per atom, changes by −1.22% when squeezed and by +1.23% when stretched, so d ln m/d ln V is 0.61. The net moment changes by −0.018 and +0.007 μB per formula unit."]}, "run_times": {"this_property": ["r²SCAN relaxation in a fixed cell, 5 runs (10 atoms, 8×8×8 k-mesh, spin-polarised): from 29 s (5 steps) to 1.9 min (4 steps) on 16 vCPUs, summing to 5.4 min."]}}